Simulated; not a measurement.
{"formula": "TlPdPuS3", "space_group": "Cmcm", "property": "magnetic ground state among collinear orders", "method": {"name": "r²SCAN", "program": "dft", "known_error": "On compounds of Ce, Yb and the actinides in our tests, it told rightly whether a magnet has a net moment or is an antiferromagnet in 29 of 41, and gave moments to 30 of 43 that have no magnetic order."}, "notes": ["The moments are spins alone, and a site's is that within a sphere whose radius is about 0.4 of its atom's shortest bond.", "A label such as S1 counts that element's sites, in the structure's order.", "The values with spin–orbit coupling rest on a further run, with no atom moved and the spins started along c. All the others leave it out. A small change in an actinide's spin doesn't show that the coupling matters little.", "A partly filled 5f shell has several states in r²SCAN, and a calculation can end in one that is up to 0.1 eV per atom above the lowest, with another gap and another ranking of the magnetic orders.", "The moments on plutonium are the spins alone, without the orbital moment, which opposes the spin and is usually as large or larger. The real moments on plutonium, and their order, may be quite different, or they may vanish. With five 5f electrons plutonium's real moment is about 1 μB at most, and with six it is zero, so a larger spin here doesn't mean a larger real moment.", "The fillings of the 5f orbitals in these states weren't compared, so some of the difference between them may not be a coupling of the spins.", "r²SCAN puts the filled 5f levels of plutonium too high and the empty ones too low, which can close a gap.", "r²SCAN can give a metal moments that are too large, or that the real one lacks, and can choose the wrong order."], "caution": "Some of these results are doubtful; see the notes after them.", "values": {"magnetic_order": "antiferromagnetic", "kind_of_order_is_decided_in_this_method": true, "net_moment_μB_per_formula_unit": 0.0, "site_moments_μB": {"Pd": [0.38, -0.38], "Pu": [4.06, -4.06], "S1": [0.21, -0.21], "S2": [0.15, -0.15]}, "with_spin_orbit": {"sizes_of_spin_moments_μB": {"Pd": 0.35, "Pu": 3.84, "S": 0.15}}, "without_it_on_the_same_k_points": {"sizes_of_spin_moments_μB": {"Pd": 0.38, "Pu": 4.06, "S": 0.17}}, "list_of_orders": [{"order": "the ground state's order (spins opposed in all of the Pd–Pu pairs at 3.46 Å, none of the Pu–Pu pairs at 4.05 Å, none at 5.21 Å and none of the Pd–Pu pairs at 6.10 Å)", "energy_meV_per_magnetic_atom": -16.6}, {"order": "parallel spins (0.2 μB on Pd)", "energy_meV_per_magnetic_atom": 0}, {"order": "spins opposed in all of the Pd–Pu pairs at 3.46 Å, none of the Pu–Pu pairs at 4.05 Å, half at 5.21 Å and none of the Pd–Pu pairs at 6.10 Å (0.3 μB on only half of the Pd)", "energy_meV_per_magnetic_atom": 19.0}, {"order": "spins opposed in none of the Pu–Pu pairs at 4.05 Å and all at 5.21 Å (no moment on Pd)", "energy_meV_per_magnetic_atom": 53}]}, "structure": {"cell": {"a": 4.057, "b": 13.28, "c": 10.421}, "sites": [["Tl", "4c", 0, 0.26, 0.25], ["Pd", "4c", 0, 0.5729, 0.25], ["Pu", "4a", 0, 0, 0], ["S", "4c", 0, 0.9575, 0.25], ["S", "8f", 0, 0.3699, 0.5332]], "relaxed_in": "r²SCAN", "starting_structure": "a calculated one from the Alexandria database"}, "ground_state": {"method": "r²SCAN", "program": "dft", "energy_above_hull_meV_per_atom": 77}, "notes_on_the_results": {"notes": ["By their coarse meshes of k-points, the list's energies can be several meV off.", "Spins are parallel out to 6.60 Å, and opposed in all of the Pu–Pu pairs at 6.94 Å and in none at 8.11 Å. The spins form alternating (010) layers, 6.6 Å apart. The pairs that S bridges at over 140° are Pu–S–Pu at 5.21 Å (156°), all parallel.", "This is the lowest state found from nine collinear starts. The list's distances and energies, per Pu, are from rougher runs with fewer k-points, on the structure relaxed from parallel spins. With the two compared states relaxed and with the full k-points, this state lies 23 meV per Pu below parallel spins. The list leaves out further states, from +24 up.", "Spin–orbit coupling takes the ground state's density of states at the Fermi level from 0.21 to 0.28 per eV per atom."]}}